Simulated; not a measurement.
{"formula": "MnV5Cl12", "space_group": "C2/m", "property": "magnetic ordering temperature, exchange couplings and magnons", "method": {"name": "r²SCAN+U+rVV10 (U = 1.7 eV on Mn and 1 eV on V) fit to collinear orders' energies, with a classical Monte Carlo", "program": "The DFT code and UppASD 6.0.2", "known_error": "On oxides and fluorides with a U it was mostly too low, and came within a quarter of the measured ordering temperature for 7 of 9 in our first test but only 1 of 11 in a second, where it gave 0.1 to 2 times the measured one, and it was far too high for a ferromagnetic iodide."}, "notes": ["These values belong to the calculated collinear order, which may well not be the real one, and another order would have others.", "The couplings are from the energies of collinear orders, with the relaxed crystal held. 23 runs were made, in cells of up to 36 atoms. The k-meshes have 16 to 32 points. The order's distortion, which is averaged out of the structure, is left out of these runs too. It lowers the calculated order, so the model can understate that order's stability and its ordering temperature.", "The model leaves out anisotropy, which can hold a collinear order against a small gain.", "The Curie–Weiss temperature is much rougher than an ordering temperature, and can have the wrong sign where couplings compete.", "A coupling's neighbours are the number of such pairs that an atom of its first site has, on average.", "With a U the couplings and magnons may still be too strong. Classical spins order too low, which can hide that in the temperature.", "An element's sites are numbered as they come in the structure.", "The remaining notes are on the crystal's structure and ground state.", "A non-collinear magnetic order, of which none was calculated, may be lower.", "In our tests on five chlorides and bromides, the gap in r²SCAN with a U was up to 1.5 eV too narrow.", "r²SCAN+U+rVV10 can choose the wrong magnetic order, or give one to a crystal that really has none."], "caution": "Some of these results are doubtful; see the notes after them.", "structure": {"cell": {"a": 6.271, "b": 10.757, "c": 11.814, "beta": 100.37}, "sites": [["Mn", "2a", 0, 0, 0], ["V", "2d", 0, 0.5, 0.5], ["V", "4g", 0, 0.3337, 0], ["V", "4h", 0, 0.1666, 0.5], ["Cl", "4i", 0.1278, 0, 0.381], ["Cl", "4i", 0.2959, 0, 0.8794], ["Cl", "8j", 0.1279, 0.3333, 0.3812], ["Cl", "8j", 0.2111, 0.1693, 0.1201]], "relaxed_in": "r²SCAN+U+rVV10 (U = 1.7 eV on Mn and 1 eV on V)", "starting_structure": "a calculated one from the Alexandria database"}, "values": {"neel_temperature_K": null, "mean_field_temperature_K": null, "curie_weiss_temperature_K": -141, "model_keeps_the_order": false, "magnon_bandwidth_meV": null, "mean_spins_with_what_they_induce_μB": {"Mn": 5.0, "V1": 3.0, "V2": 3.0, "V3": 3.0}, "chief_couplings": [{"pair": "V2–V2", "distance_Å": 3.58, "neighbours": 1, "spins": "opposed", "J_meV": -10.2}, {"pair": "V2–V2", "distance_Å": 3.62, "neighbours": 2, "spins": "half opposed", "J_meV": -6.7}, {"pair": "V3–V3", "distance_Å": 3.59, "neighbours": 1, "spins": "opposed", "J_meV": -9.9}, {"pair": "V3–V3", "distance_Å": 3.61, "neighbours": 2, "spins": "half opposed", "J_meV": -7.3}, {"pair": "V1–V3", "distance_Å": 3.59, "neighbours": 2, "spins": "opposed", "J_meV": -9.8}, {"pair": "V1–V3", "distance_Å": 3.61, "neighbours": 4, "spins": "half opposed", "J_meV": -7.4}, {"pair": "Mn–V2", "distance_Å": 3.59, "neighbours": 2, "spins": "opposed", "J_meV": -4.8}, {"pair": "Mn–V2", "distance_Å": 3.61, "neighbours": 4, "spins": "half opposed", "J_meV": -4.3}]}, "ground_state": {"method": "r²SCAN+U+rVV10", "program": "dft", "energy_above_hull_meV_per_atom": 1, "magnetic_order": "antiferromagnetic"}, "notes_on_the_results": {"notes": ["They are fitted to E = −Σ J e·e over pairs of unit vectors, so a positive J favours parallel spins. There are 16 couplings, out to 6.2 Å, which take in those of longer bonds. Of the couplings, 8 are too small to tell from none, and taken as none. The fit has no separate term for one bond within that reach, at 6.23 Å, so its coupling is either missing or taken in by others. The fit misses the energies by 0.10 meV per spin, where those energies span 29 meV per spin.", "All of one atom's couplings add up to: Mn +9.69, V1 +19.6, V2 +15.1, V3 +19.7 meV. In such a sum each counts as positive where it favours this order. In the model, parallel spins lie 29 meV per spin above this order, with the structure held.", "Cooled in UppASD, the model ends in a spiral or canted state, 2.7 meV per spin below this order. That gain is 24.5% of the cooled state's energy. In that state the V1–V3 pairs at 3.61 Å that are parallel in this order have a mean cosine of −0.36, and the V2–V2 pairs at 3.62 Å that are parallel in this order have a mean cosine of −0.75.", "In a classical Monte Carlo (UppASD) the cooled state orders at 14 K, against 97 K in mean field. Since that state isn't the collinear order that was calculated, neither of its temperatures is given as a value. In one direction its order has next to no stiffness, since its layers or chains are hardly coupled or since couplings cancel, and a lone layer or chain of such spins never quite orders. So the Monte Carlo's figure is only an estimate: the temperature at which the order spreads across the finite sample that was simulated, or across one of its layers. Whether and where the real crystal orders would depend on its anisotropy and on quantum fluctuations, which are left out.", "With the same couplings, quantum spins that all had one S would have mean-field and Curie–Weiss temperatures (S + 1)/S times as large as these classical ones. But the model's moments differ in size, and if the real spins do too, no such factor holds.", "The remaining notes are on the crystal's structure and ground state.", "In its magnetic order, a distortion strains the crystal by up to 0.9% and shifts atoms by up to 0.02 Å, which is averaged out in the structure that is given."]}, "run_times": {"this_property": ["r²SCAN+U+rVV10 single point, 23 runs (spin-polarised): from 8 s (18 atoms, 32 k-points) to 36 s (36 atoms, 16 k-points) on 16 vCPUs (Intel Xeon), summing to 7.2 min.", "UppASD, classical Heisenberg Monte Carlo temperature scan with the model's ground state (12 spins and 36 couplings per cell, supercells of some thousands of spins): 41 s on 16 vCPUs (Intel Xeon).", "Together these used 2.1 vCPU-hours."]}}